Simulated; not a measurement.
{"formula": "MnPt", "space_group": "P4/mmm", "property": "magnetic moments under pressure", "method": {"name": "r²SCAN, from cells of slightly less and more volume with the shape and atoms relaxed, at 0 K", "program": "dft", "known_error": "In our tests of r²SCAN on three strongly magnetic metals, the net moment's fall with pressure was within 12% of the measured one in two of them, but three times too small in YFe₂, and in 29 crystals whose d ln m/d ln V was 1 or more, another meta-GGA found no magnetic order in half, and typically differed by a factor of two in the rest."}, "notes": ["r²SCAN can give V, Cr or Mn moments that are too large, or that the real metal lacks, and may then make it far too soft. In one test, on ten metals in which a third or more of the atoms were of those elements and had at least 1 μB, three bulk moduli were 24 to 43% below the measured ones, and the rest within 18%.", "The values leave out spin–orbit coupling.", "The remaining notes are on the crystal's structure and ground state.", "r²SCAN can give a metal moments that are too large, or that the real one lacks, and can choose the wrong order.", "r²SCAN's large moments on Mn made several metals' volumes over 5% too large in our tests."], "values": {"log_moment_slope_with_log_volume": 0.46, "hydrostatic_bulk_modulus_GPa": 180}, "structure": {"cell": {"a": 2.834, "c": 3.659}, "sites": [["Mn", "1a", 0, 0, 0], ["Pt", "1d", 0.5, 0.5, 0.5]], "relaxed_in": "r²SCAN", "starting_structure": "a measured one from the Crystallography Open Database"}, "ground_state": {"method": "r²SCAN", "program": "dft", "energy_above_hull_meV_per_atom": 0, "magnetic_order": "antiferromagnetic"}, "notes_on_the_results": {"notes": ["With 2% less and more volume (steps of 0.02 in ln V), and the shape and atoms relaxed, in the same magnetic order, the pressure changes by +3.79 and −3.42 GPa, which is a bulk modulus of 180 GPa. Each 1% of volume changes a by 0.37% and c by 0.25%.", "The integral of the spin density's size, which is 2.15 μB per atom, changes by −0.93% when squeezed and by +0.90% when stretched, so d ln m/d ln V is 0.46."]}, "run_times": {"this_property": ["r²SCAN relaxation in a fixed cell, 7 runs (4 atoms, 3,528 k-points, spin-polarised, 1 step): 9 to 29 s each on 16 vCPUs, summing to 1.9 min."]}}